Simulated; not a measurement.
{"formula": "Sn5O(PO4)6", "space_group": "R-3", "property": "spin–orbit splittings at the band edges", "method": {"name": "r²SCAN with spin–orbit coupling", "program": "dft", "known_error": "In our tests on 11 semiconductors with no atom heavier than tellurium, r²SCAN's split-off energies were typically 5% under the measured ones (in Carrier and Wei, arXiv:cond-mat/0403409), while its gaps are usually too narrow, and its spin splittings have had only one test against measurement (Sakano et al., arXiv:1205.3005)."}, "notes": ["The bands, and so the gap, were made self-consistent with spin–orbit coupling, with no atom moved.", "The crystal has an inversion, which with time reversal keeps every level twofold, so no band's spins are split.", "The remaining notes are on the crystal's structure and ground state.", "The gap in r²SCAN is typically 20 to 30% too narrow, by our tests."], "structure": {"cell": {"a": 8.389, "c": 26.364}, "sites": [["Sn", "3a", 0, 0, 0], ["Sn", "6c", 0, 0, 0.1739], ["Sn", "6c", 0, 0, 0.4287], ["P", "18f", 0.0269, 0.2939, 0.9103], ["O", "3b", 0, 0, 0.5], ["O", "18f", 0.0363, 0.8027, 0.4035], ["O", "18f", 0.0858, 0.8661, 0.7805], ["O", "18f", 0.087, 0.8587, 0.1285], ["O", "18f", 0.0848, 0.2278, 0.9566]], "relaxed_in": "r²SCAN", "starting_structure": "a calculated one from the Materials Project"}, "values": {"r²SCAN_gap_without_the_coupling_eV": 3.51, "r²SCAN_gap_with_the_coupling_eV": 3.51, "valence_top_at": "Γ", "conduction_bottom_at": "Γ", "valence_spin_splitting_meV": 0, "valence_spin_splitting_coefficient_α_eV_Å": 0, "conduction_spin_splitting_meV": 0, "conduction_spin_splitting_coefficient_α_eV_Å": 0}, "ground_state": {"method": "r²SCAN", "program": "dft", "energy_above_hull_meV_per_atom": 58, "magnetic_order": "none"}, "notes_on_the_results": {"notes": ["Without the coupling, neither edge is a threefold level that lies clear of the other bands, so no split-off energy is given."]}, "run_times": {"this_property": ["r²SCAN+SOC single point with band energies (36 atoms, 25 k-points, with a search for the band edges over many further k-points): 23 s on 16 vCPUs (AMD EPYC)."]}}